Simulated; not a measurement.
{"material": "amorphous SiO₂/largely crystalline HfO₂ with an oxide layer of 75% W and 25% Ce", "family": "dipole layers between amorphous silica and largely crystalline hafnia", "design": {"dopant": "W", "codopant": "Ce", "share": 25}, "added_cations_1e14_per_cm2": {"Ce": 1.81, "W": 5.44}, "method": "Learned potentials made this structure. NEP89 quenched the two films, and PET-MAD relaxed them, and then, with every mass set to 25 u, melted the middle of the stack at 5000 K, held it at 3200 K for 4.5 ps, cooled it to 1400 K in 9 ps and then to 100 K, and relaxed it. r²SCAN at 500 eV (PAW, Γ point, dipole correction) then relaxed it for up to 12 steps, towards 0.12 eV/Å. Atoms tagged 0 stayed where the potentials put them, and those tagged 2 moved as one body. The undoped stacks' and crystalline oxides' values were calculated beforehand in the DFT code, with the same PAW files. A threshold shift is the vacuum step of a blank, which is the same stack with a layer of HfO₂, less this stack's.", "check_against_measurements": "This method missed its check: for six elements, differences between mean shifts were 0.32 V off, where 0.25 was allowed and predicting no change gives 0.44. That supports a large change's direction, and not its size. The other quantities are unchecked. No measured shift was compared for Ce. No measured shift was compared for W.", "limits": "There is no silicon channel, gate metal or fixed charge, and the layer was put at the interface by hand. The potentials have no explicit long-range electrostatics. PET-MAD's energies favour large dipoles more than r²SCAN's do, so it probably exaggerates differences between layers. The slab's free faces can set its gap. The melt's height is fixed by an assumed volume for each oxide, which the added thickness mostly repeats.", "note": "This is one small glass. Its step scatters from glass to glass by 0.6 to 1.2 V, depending on the layer, so only the mean of many is a prediction. A state's shares are as the DFT code divides it among the atoms, and another division would give other shares.", "zero_of_the_shifts": "The blank only adds HfO₂ to HfO₂, which should shift nothing, yet its vacuum step lies 0.26 ± 0.05 V from that of the stack with no layer, for an unknown cause. So the zero of these shifts is unsure by about that much, and those from the blank were mostly more negative than the measured ones.", "threshold_shift_of_all_cells_V": {"mean": -0.38, "standard_error": 0.066, "cells": 123, "mean_from_the_stack_with_no_layer": -0.108}, "r2SCAN": {"vacuum_step_hafnia_less_silica_eV": -1.127, "slab_gap_eV": 1.463, "highest_filled_state_shares": {"Si": 0.0, "O": 0.95, "Hf": 0.05, "W": 0.0, "Ce": 0.0}, "lowest_empty_state_shares": {"Si": 0.0, "O": 0.04, "Hf": 0.0, "W": 0.0, "Ce": 0.95}, "threshold_shift_V": -0.79, "largest_force_left_eV_per_angstrom": 0.246, "dopants": {"Ce": {"effective_coordination_number": 4.96, "oxygen_bond_angstrom": 2.215, "share_of_its_oxygens_on_Si": 0.3, "share_of_its_oxygens_on_Hf": 0.1}, "W": {"effective_coordination_number": 4.17, "oxygen_bond_angstrom": 1.823, "share_of_its_oxygens_on_Si": 0.12, "share_of_its_oxygens_on_Hf": 0.36}}, "Si_O_Si_bridges": 45, "oxygens_on_one_Si": 6, "O_O_bonds": 0}, "structure_from_the_learned_potentials": {"cell_angstrom": [10.5, 10.5, 30.0], "elements": "Si Si O O Si O Si O O O O O Si O O O Si O O O O Si O O Si O O O O O Si O O O O O O Si O O Si O O O Si O O O O O O Si O Si O O O Si O Si Si O Si Si Si Si Si O Si O Si O O O O Hf O Hf O O Hf O O Hf Hf Hf O Hf Hf O Hf O O O O O O O O Hf Hf O O O Hf Hf O Hf O O O O O Hf O O Hf Hf O O O Hf O O O O O Hf O O O Hf Hf O O O O Hf Hf Hf O O O O O W O W O O O Ce O O W O O W O Ce O O W O O O O W O O O O O O", "tags": "111011001010100101001111001110011000111011100111001000000111101000000110222122221111121121111222212122212212221121122211112111211122212211212121111111111111111111111111111111", "positions_angstrom": [[1.036, 5.84, 13.14], [9.709, 4.118, 11.457], [9.445, 7.775, 9.977], [8.092, 8.083, 7.749], [0.176, 2.662, 9.112], [1.591, 5.809, 18.935], [3.524, 4.917, 7.775], [3.116, 3.634, 6.83], [3.554, 0.765, 10.647], [4.098, 6.416, 5.283], [4.236, 3.339, 11.458], [0.769, 2.7, 5.854], [9.688, 9.43, 13.58], [2.774, 8.664, 6.253], [2.64, 6.227, 7.416], [7.559, 1.17, 9.697], [5.498, 5.743, 5.915], [0.118, 3.974, 10.094], [1.29, 6.825, 5.327], [4.812, 10.078, 5.847], [3.34, 8.61, 10.771], [4.353, 4.827, 10.654], [10.224, 5.363, 12.336], [5.583, 9.736, 9.952], [6.309, 0.128, 6.041], [5.06, 5.32, 7.422], [3.059, 8.8, 16.067], [3.973, 6.117, 11.539], [3.393, 4.658, 9.363], [6.863, 2.955, 7.484], [2.055, 2.389, 6.81], [5.227, 2.203, 9.278], [9.744, 2.754, 12.306], [10.346, 6.828, 7.668], [1.585, 2.335, 8.368], [8.13, 5.674, 8.762], [10.034, 0.154, 12.576], [6.76, 0.114, 10.682], [5.924, 1.168, 11.639], [6.619, 6.899, 5.859], [0.143, 1.47, 11.855], [8.577, 9.618, 14.712], [7.392, 6.885, 11.123], [3.594, 10.123, 8.282], [2.75, 7.057, 6.022], [8.174, 4.365, 11.047], [5.864, 4.996, 10.13], [7.77, 9.536, 11.284], [6.418, 1.572, 5.282], [9.166, 7.465, 5.427], [10.496, 1.427, 10.195], [3.431, 10.082, 6.676], [10.021, 4.987, 5.917], [7.791, 7.989, 6.142], [2.642, 0.963, 6.312], [6.151, 4.342, 5.308], [6.517, 0.387, 7.626], [3.225, 7.504, 12.011], [9.365, 8.127, 12.639], [3.956, 9.865, 9.882], [4.716, 1.898, 10.796], [9.66, 3.036, 7.837], [7.376, 5.499, 10.244], [9.029, 7.041, 8.588], [10.364, 6.546, 6.057], [6.956, 3.012, 5.851], [6.589, 1.735, 8.512], [8.534, 3.008, 5.455], [9.867, 3.431, 6.262], [2.092, 4.64, 13.362], [8.496, 8.078, 11.274], [7.341, 9.453, 5.588], [6.007, 7.458, 24.712], [8.399, 9.207, 22.705], [3.199, 0.457, 24.66], [5.51, 3.952, 19.383], [5.678, 2.208, 22.901], [9.816, 0.454, 23.19], [6.006, 0.458, 24.712], [3.15, 9.209, 22.703], [0.326, 7.489, 19.433], [9.407, 2.304, 18.82], [1.382, 2.207, 19.086], [2.836, 2.231, 20.592], [0.358, 4.043, 19.265], [7.15, 9.207, 24.29], [9.51, 7.492, 21.075], [8.145, 2.215, 20.528], [4.565, 7.458, 23.185], [7.042, 2.381, 15.913], [2.934, 9.201, 20.604], [5.552, 6.972, 16.946], [4.298, 9.204, 19.087], [5.678, 5.707, 22.9], [3.149, 2.209, 22.703], [0.757, 0.454, 24.716], [3.149, 5.711, 22.703], [5.555, 4.042, 17.184], [8.447, 3.959, 24.664], [8.156, 5.718, 20.577], [1.902, 5.705, 24.29], [6.006, 3.959, 24.714], [0.427, 9.206, 22.902], [4.242, 2.256, 19.151], [7.152, 5.707, 24.291], [1.902, 2.205, 24.29], [8.264, 4.188, 17.362], [7.151, 2.207, 24.291], [0.757, 3.956, 24.718], [3.198, 3.957, 24.658], [6.997, 0.419, 20.672], [4.306, 7.475, 21.021], [8.399, 2.209, 22.706], [5.473, 7.445, 19.262], [6.781, 5.705, 18.933], [3.199, 7.458, 24.662], [9.814, 7.455, 23.191], [4.566, 3.959, 23.186], [4.306, 0.461, 21.003], [9.555, 3.874, 20.966], [7.013, 3.969, 20.793], [2.909, 5.738, 20.59], [0.427, 5.706, 22.904], [8.251, 0.443, 17.298], [0.505, 7.481, 17.195], [6.987, 7.482, 20.674], [0.426, 2.206, 22.905], [5.475, 0.5, 19.263], [4.273, 3.961, 21.068], [1.76, 7.437, 20.907], [0.758, 7.455, 24.715], [1.903, 9.204, 24.289], [9.815, 3.955, 23.191], [6.748, 9.162, 18.727], [8.448, 7.458, 24.665], [8.448, 0.456, 24.663], [6.762, 2.231, 18.947], [8.133, 9.203, 20.515], [4.566, 0.459, 23.187], [0.4, 0.381, 19.305], [5.677, 9.208, 22.9], [9.549, 0.533, 20.936], [8.399, 5.71, 22.705], [8.231, 7.013, 16.824], [0.585, 9.133, 14.452], [4.478, 7.426, 15.225], [4.915, 5.984, 14.446], [1.672, 9.883, 15.733], [2.952, 6.237, 16.192], [1.75, 4.028, 20.764], [9.518, 9.163, 19.08], [7.472, 9.083, 16.498], [1.529, 9.174, 19.14], [5.786, 8.651, 15.047], [7.14, 5.555, 16.82], [1.64, 1.75, 12.397], [1.776, 0.452, 20.833], [8.498, 2.24, 16.999], [9.588, 5.762, 19.203], [2.899, 2.743, 13.798], [5.005, 2.239, 14.382], [0.623, 4.467, 17.064], [5.06, 2.481, 16.18], [2.351, 0.755, 14.921], [0.603, 6.214, 14.709], [4.306, 5.704, 19.159], [0.81, 0.05, 17.117], [1.204, 6.031, 16.454], [7.088, 5.182, 15.165], [3.332, 3.037, 16.032], [9.817, 2.263, 15.927], [3.71, 8.025, 13.482], [5.095, 0.91, 17.055], [1.672, 7.072, 12.291]]}, "structure_after_r2SCAN": {"cell_angstrom": [10.5, 10.5, 30.0], "elements": "Si Si O O Si O Si O O O O O Si O O O Si O O O O Si O O Si O O O O O Si O O O O O O Si O O Si O O O Si O O O O O O Si O Si O O O Si O Si Si O Si Si Si Si Si O Si O Si O O O O Hf O Hf O O Hf O O Hf Hf Hf O Hf Hf O Hf O O O O O O O O Hf Hf O O O Hf Hf O Hf O O O O O Hf O O Hf Hf O O O Hf O O O O O Hf O O O Hf Hf O O O O Hf Hf Hf O O O O O W O W O O O Ce O O W O O W O Ce O O W O O O O W O O O O O O", "tags": "111011001010100101001111001110011000111011100111001000000111101000000110222122221111121121111222212122212212221121122211112111211122212211212121111111111111111111111111111111", "positions_angstrom": [[1.038, 5.797, 12.938], [9.628, 3.998, 11.442], [9.434, 7.773, 9.968], [8.092, 8.083, 7.749], [0.17, 2.655, 9.072], [1.973, 6.143, 18.159], [3.524, 4.917, 7.775], [3.116, 3.634, 6.83], [3.56, 0.739, 10.656], [4.098, 6.416, 5.283], [4.227, 3.318, 11.415], [0.769, 2.7, 5.854], [9.903, 9.372, 13.312], [2.774, 8.664, 6.253], [2.64, 6.227, 7.416], [7.553, 1.154, 9.694], [5.498, 5.743, 5.915], [0.093, 3.912, 10.112], [1.29, 6.825, 5.327], [4.812, 10.078, 5.847], [3.258, 8.572, 10.558], [4.348, 4.788, 10.601], [10.168, 5.207, 12.35], [5.576, 9.712, 9.958], [6.309, 0.128, 6.041], [5.06, 5.32, 7.422], [3.41, 8.881, 15.793], [3.975, 6.122, 11.406], [3.359, 4.608, 9.339], [6.863, 2.955, 7.484], [2.055, 2.389, 6.81], [5.217, 2.18, 9.264], [9.606, 2.564, 12.182], [10.346, 6.828, 7.668], [1.585, 2.335, 8.368], [8.13, 5.674, 8.762], [10.288, -0.042, 12.202], [6.758, 0.093, 10.676], [5.924, 1.151, 11.627], [6.619, 6.899, 5.859], [0.14, 1.419, 11.658], [8.808, 9.905, 14.342], [7.36, 6.85, 11.093], [3.594, 10.123, 8.282], [2.75, 7.057, 6.022], [8.116, 4.303, 11.011], [5.849, 4.95, 10.064], [7.761, 9.506, 11.284], [6.418, 1.572, 5.282], [9.166, 7.465, 5.427], [10.456, 1.36, 10.032], [3.431, 10.082, 6.676], [10.021, 4.987, 5.917], [7.791, 7.989, 6.142], [2.642, 0.963, 6.312], [6.151, 4.342, 5.308], [6.517, 0.387, 7.626], [3.125, 7.467, 11.756], [9.376, 8.025, 12.579], [3.955, 9.862, 9.846], [4.72, 1.874, 10.781], [9.66, 3.036, 7.837], [7.352, 5.464, 10.217], [9.029, 7.041, 8.588], [10.364, 6.546, 6.057], [6.956, 3.012, 5.851], [6.589, 1.735, 8.512], [8.534, 3.008, 5.455], [9.867, 3.431, 6.262], [2.146, 4.635, 13.133], [8.46, 8.035, 11.245], [7.341, 9.453, 5.588], [6.344, 7.786, 24.03], [8.736, 9.535, 22.023], [3.536, 0.785, 23.978], [5.886, 4.279, 18.73], [6.014, 2.536, 22.219], [10.153, 0.782, 22.508], [6.343, 0.786, 24.03], [3.486, 9.537, 22.021], [0.665, 7.849, 18.761], [9.784, 2.606, 18.165], [1.771, 2.5, 18.427], [3.214, 2.542, 19.899], [0.687, 4.291, 18.604], [7.487, 9.535, 23.608], [9.847, 7.813, 20.397], [8.497, 2.537, 19.869], [4.902, 7.786, 22.504], [7.38, 2.646, 15.289], [3.291, 9.527, 19.936], [5.896, 7.303, 16.345], [4.682, 9.52, 18.451], [6.014, 6.035, 22.218], [3.486, 2.537, 22.021], [1.094, 0.782, 24.034], [3.486, 6.039, 22.021], [5.89, 4.356, 16.521], [8.784, 4.287, 23.982], [8.527, 6.034, 19.904], [2.239, 6.033, 23.608], [6.343, 4.287, 24.032], [0.764, 9.534, 22.22], [4.634, 2.567, 18.426], [7.488, 6.035, 23.609], [2.239, 2.533, 23.608], [8.645, 4.49, 16.694], [7.488, 2.535, 23.609], [1.094, 4.284, 24.036], [3.534, 4.285, 23.977], [7.354, 0.743, 20.017], [4.645, 7.782, 20.351], [8.735, 2.537, 22.024], [5.83, 7.744, 18.635], [7.151, 6.004, 18.278], [3.535, 7.786, 23.98], [10.151, 7.783, 22.509], [4.902, 4.287, 22.504], [4.647, 0.812, 20.321], [9.895, 4.187, 20.29], [7.364, 4.295, 20.148], [3.262, 6.053, 19.917], [0.763, 6.034, 22.222], [8.558, 0.754, 16.733], [0.977, 7.865, 16.593], [7.338, 7.782, 20.031], [0.763, 2.534, 22.224], [5.854, 0.808, 18.623], [4.619, 4.268, 20.376], [2.104, 7.728, 20.205], [1.095, 7.783, 24.033], [2.24, 9.532, 23.608], [10.151, 4.283, 22.509], [7.116, 9.456, 18.13], [8.784, 7.786, 23.983], [8.785, 0.784, 23.981], [7.143, 2.575, 18.282], [8.487, 9.515, 19.871], [4.903, 0.787, 22.506], [0.751, 0.712, 18.68], [6.014, 9.536, 22.218], [9.892, 0.866, 20.282], [8.735, 6.038, 22.024], [8.517, 7.392, 16.224], [0.785, 9.065, 14.145], [4.753, 7.635, 14.677], [5.296, 6.264, 13.843], [1.945, 9.822, 15.358], [3.32, 6.274, 15.618], [2.106, 4.363, 20.053], [9.884, 9.492, 18.454], [7.538, 9.458, 15.93], [1.899, 9.513, 18.5], [5.939, 8.938, 14.348], [7.541, 5.873, 16.17], [1.588, 1.896, 12.202], [2.132, 0.78, 20.193], [8.848, 2.513, 16.329], [9.986, 6.079, 18.537], [2.858, 2.74, 13.659], [5.165, 2.602, 13.964], [0.997, 4.578, 16.515], [5.377, 2.698, 15.729], [2.689, 0.563, 14.37], [0.793, 6.346, 14.456], [4.662, 6.016, 18.492], [1.096, 0.319, 16.534], [1.63, 6.217, 16.128], [7.528, 5.543, 14.506], [3.576, 2.955, 15.821], [10.152, 2.479, 15.227], [3.584, 8.089, 13.195], [5.64, 1.024, 16.446], [1.592, 6.97, 11.96]]}, "run_times": ["melt and quench of 2 cells with the learned potential PET-MAD, 64 runs (174 atoms): 2,205 to 5,605 s each on 4 vCPUs (AMD EPYC, Intel Xeon).", "r²SCAN relaxation, 128 runs (174 atoms): 479 to 16,549 s each on 16 vCPUs (AMD EPYC, Intel Xeon).", "HSE06 single point, 4 runs (174 atoms): 662 to 1,140 s each on 16 vCPUs (AMD EPYC, Intel Xeon)."]}